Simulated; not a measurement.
{"material": "HfO2 with Ba on 6.25% of the cation sites and Mo on 6.25% of the cation sites, stress-free", "series": ["Fluorite oxides with 2 Ba on cation sites and 2 Mo on cation sites, in a cell of 32 formula units, stress-free: the host changes", "HfO2 with 2 X on cation sites and 2 Mo on cation sites, in a cell of 32 formula units, stress-free: the element X changes", "HfO2 with n Ba on cation sites and n Mo on cation sites, in a cell of 32 formula units, stress-free: the number n changes"], "method": "Plane-wave PAW DFT in our DFT code, with static nuclei, in a neutral periodic cell of 32 formula units, Hf28Ba2Mo2O64. Structures were searched with the learned potential PET-MAD, which also proposed the steps, and relaxed on r²SCAN+rVV10's forces at the k-point (¼, ¼, ¼). Values in r²SCAN, PBEsol and LDA are each relaxed again in that functional, on its own lattice, and HSE06's are single points on the r²SCAN+rVV10 structures. Energies, gaps and charges are taken on four k-points that include Γ, after a search for lower electronic states, which also tries spin in the main method, and in the others if the gap is narrow. A gap is between the last filled and the first empty level there, a defect's included. The smooth cutoff is centred at 570 eV, or 510 eV in HSE06. The cell's edges are free and its angles held, but for the monoclinic phase's own. The polar phase's long axis is a, its polar and spacer layers alternate along b, and its polar axis is c. Space groups are those of the pure oxides. Each phase was tested for a plateau by relaxing its atoms further, towards 0.001 eV/Å, and then its cell if they moved, and any fall of over 0.5 meV per formula unit was kept. The cations are in one fixed quasi-random arrangement. VASP 6.6.1 repeated the r²SCAN+rVV10 points at (¼, ¼, ¼) and 600 eV. Coordinations are Hoppe's effective ones, with their weighted bond lengths. The search for the tetragonal phase leans against forms in which Hf and Zr lose their eighth bond, and of two searches for a sevenfold phase, one that keeps it whole is preferred to one that half collapses. Two cells' levels are lined up by the mean electrostatic potential at their O atoms. There is no vibrational, surface or interface energy.", "known_errors": ["The checks against measurements give mean differences, for r²SCAN+rVV10 unless another method is named. Our marks were set beforehand. A value's is in brackets, and changes between compositions or stresses have to be within 50% of their size, with 80% going the right way.", "The polar phase's lattice constants, against measured ones of HfO2 with Ce, Y or Zr and of ZrO2: 0.6% off on 16 values (mark 1%). This met our marks.", "The HSE06 gap, against a film of Hf0.5Zr0.5O2: 6% too high on 1 value (mark 10%). This met our marks.", "The tetragonal phase's energy over the monoclinic's at 0 K, against the heats of that change in hot HfO2 and ZrO2: 28% too high on 2 values (mark 30%); the change is 98% off. This missed our marks.", "Whether the dopants with which one lab found a high remanent polarisation (Y, La, Sr, Ba, Nd, Sm and Er) favour polar over monoclinic HfO2, at 6.25%, more than those with a low one (Al, Ga, In, Mg, Co and Ni): 42 of 42 pairs go the right way. This met our marks. The order within either group wasn't tested.", "Which way HfO2's phases move with more Y, Sr, Ba, Mg or Ce, against experiment: 5 of 6 go the right way. This met our marks. The wrong one is Mg's.", "Other dopants weren't checked, nor the effects of vacancies or strain.", "VASP's r²SCAN+rVV10 differs by 6% on 23 energies (of 36 meV per formula unit on average).", "In undoped crystals, on 33 energies (of 47 meV per formula unit on average), the differences from the RPA are 6% for r²SCAN+rVV10, 33% for r²SCAN, 13% for PBEsol, 35% for LDA and 50% for HSE06.", "A doped cell's stress-free phases are searched twice, the second time harder. So a lower form may remain.", "Another quasi-random arrangement of the dopants changed 84 energies between phases by 24% on average, and 28 meV per formula unit at most."], "doubts": ["Some of these results are doubtful; see the notes after them."], "energy_over_the_polar_phase_meV_per_formula_unit": {"monoclinic (P2₁/c)": {"r²SCAN+rVV10": -17.2, "r²SCAN": -36.7, "PBEsol": -29.6, "LDA": -16.9, "HSE06": -54.5, "r²SCAN+rVV10 in VASP": -16.2, "methods_agree_on_the_sign": "yes"}, "antipolar orthorhombic (Pbca)": {"r²SCAN+rVV10": -10.4, "r²SCAN": -1.7, "PBEsol": -7.3, "LDA": -11.6, "HSE06": 1.4, "r²SCAN+rVV10 in VASP": -12.3, "methods_agree_on_the_sign": "too close to tell"}, "tetragonal (P4₂/nmc)": {"r²SCAN+rVV10": -15.4, "r²SCAN": -14.4, "PBEsol": -14.3, "LDA": -13.8, "HSE06": -25.8, "r²SCAN+rVV10 in VASP": -14.9, "methods_agree_on_the_sign": "yes"}, "non-polar orthorhombic (Pbcn)": {"r²SCAN+rVV10": 9.3, "r²SCAN": -21.8, "PBEsol": 9.8, "HSE06": -40.4, "r²SCAN+rVV10 in VASP": 15.8, "methods_agree_on_the_sign": "no among these, but there is no value in LDA"}}, "lowest_of_these": {"r²SCAN+rVV10": "monoclinic or tetragonal (within 2 meV)", "r²SCAN": "monoclinic", "PBEsol": "monoclinic", "LDA": "monoclinic", "HSE06": "monoclinic", "r²SCAN+rVV10 in VASP": "monoclinic or tetragonal (within 2 meV)"}, "r²SCAN+rVV10_over_the_polar_phase_in_two_other_quasi_random_arrangements_searched_once_meV_per_formula_unit": [{"antipolar": -15.9, "tetragonal": -27.1, "Pbcn": -13.0}, "no polar phase was found"], "changes": {"from": "HfO2, stress-free", "the monoclinic (P2₁/c) phase's energy over the polar phase's, in meV per formula unit": {"r²SCAN+rVV10": 27.0, "r²SCAN": 25.0, "PBEsol": 31.2, "LDA": 32.7, "HSE06": 14.8, "methods_agree_on_the_sign": "yes"}, "the antipolar orthorhombic (Pbca) phase's energy over the polar phase's, in meV per formula unit": {"r²SCAN+rVV10": 9.4, "r²SCAN": 14.3, "PBEsol": 9.4, "LDA": 7.0, "HSE06": 14.8, "methods_agree_on_the_sign": "yes"}, "the tetragonal (P4₂/nmc) phase's energy over the polar phase's, in meV per formula unit": {"r²SCAN+rVV10": -96.7, "r²SCAN": -97.1, "PBEsol": -89.6, "LDA": -82.1, "HSE06": -103.0, "methods_agree_on_the_sign": "yes"}, "the non-polar orthorhombic (Pbcn) phase's energy over the polar phase's, in meV per formula unit": {"r²SCAN+rVV10": -56.6, "r²SCAN": -42.2, "PBEsol": -52.8, "HSE06": -36.3, "methods_agree_on_the_sign": "yes among these, but there is no value in LDA"}, "the polar phase's gap, in eV": {"r²SCAN+rVV10": -2.98, "r²SCAN": -2.79, "PBEsol": -2.62, "LDA": -2.68, "HSE06": -3.17, "methods_agree_on_the_sign": "yes"}, "the polar phase's last filled and first empty levels, in eV": {"HSE06": [0.31, -2.86]}}, "phases": {"polar orthorhombic (Pca2₁)": {"search": "PET-MAD relaxed 59 starts, of which 13 kept this phase, and r²SCAN+rVV10 refined 3.", "r²SCAN+rVV10": {"a_b_c_A": [5.274, 5.078, 5.103], "volume_per_cation_site_A3": 34.17, "by_element": {"Ba": {"coordination": 7.0, "bond_A": 2.503, "bader_charge_e": 1.55}, "Hf": {"coordination": 6.5, "bond_A": 2.129, "bader_charge_e": 2.73}, "Mo": {"coordination": 5.5, "bond_A": 1.935, "bader_charge_e": 2.83}, "O": {"coordination": 3.1, "bond_A": 2.11, "bader_charge_e": -1.33}}, "mean_anion_shifts_from_fluorite_A": {"tetragonal_along_a": 0.354, "polar_along_c": 0.264, "antipolar_along_c": 0.257}, "rms_shift_from_the_pure_phase_A": 0.18}, "r²SCAN": {"a_b_c_A": [5.332, 5.093, 5.123]}, "PBEsol": {"a_b_c_A": [5.268, 5.076, 5.101]}, "LDA": {"a_b_c_A": [5.21, 5.035, 5.055]}, "gap_eV": {"r²SCAN+rVV10": 2.0, "r²SCAN": 2.19, "PBEsol": 1.76, "LDA": 1.69, "HSE06": 2.97}}, "monoclinic (P2₁/c)": {"search": "PET-MAD relaxed 51 starts, of which 51 kept this phase, and r²SCAN+rVV10 refined 2.", "r²SCAN+rVV10": {"a_b_c_A": [5.402, 5.171, 5.157], "angles_deg": [90.0, 90.0, 97.5], "volume_per_cation_site_A3": 35.7, "by_element": {"Ba": {"coordination": 6.5, "bond_A": 2.496, "bader_charge_e": 1.55}, "Hf": {"coordination": 6.3, "bond_A": 2.115, "bader_charge_e": 2.72}, "Mo": {"coordination": 5.2, "bond_A": 1.892, "bader_charge_e": 2.88}, "O": {"coordination": 3.0, "bond_A": 2.093, "bader_charge_e": -1.33}}}, "r²SCAN": {"a_b_c_A": [5.433, 5.19, 5.158], "angles_deg": [90.0, 90.0, 97.3]}, "PBEsol": {"a_b_c_A": [5.377, 5.167, 5.176], "angles_deg": [90.0, 90.0, 98.0]}, "LDA": {"a_b_c_A": [5.245, 5.094, 5.184], "angles_deg": [90.0, 90.0, 98.9]}, "gap_eV": {"r²SCAN+rVV10": 2.14, "r²SCAN": 2.2, "PBEsol": 1.81, "LDA": 1.5, "HSE06": 3.13}, "last_filled_and_first_empty_levels'_shifts_from_the_polar_phase_eV": {"HSE06": [0.01, 0.17]}}, "antipolar orthorhombic (Pbca)": {"search": "PET-MAD relaxed 51 starts, of which 51 kept this phase, and r²SCAN+rVV10 refined 2.", "r²SCAN+rVV10": {"a_b_c_A": [5.243, 5.047, 5.101], "volume_per_cation_site_A3": 33.74, "by_element": {"Ba": {"coordination": 7.1, "bond_A": 2.497, "bader_charge_e": 1.54}, "Hf": {"coordination": 6.6, "bond_A": 2.134, "bader_charge_e": 2.72}, "Mo": {"coordination": 6.3, "bond_A": 1.975, "bader_charge_e": 2.85}, "O": {"coordination": 3.2, "bond_A": 2.118, "bader_charge_e": -1.33}}}, "r²SCAN": {"a_b_c_A": [5.255, 5.064, 5.118]}, "PBEsol": {"a_b_c_A": [5.239, 5.047, 5.098]}, "LDA": {"a_b_c_A": [5.196, 5.003, 5.05]}, "gap_eV": {"r²SCAN+rVV10": 1.59, "r²SCAN": 1.61, "PBEsol": 1.37, "LDA": 1.34, "HSE06": 2.56}, "last_filled_and_first_empty_levels'_shifts_from_the_polar_phase_eV": {"HSE06": [0.24, -0.16]}}, "tetragonal (P4₂/nmc)": {"search": "PET-MAD relaxed 51 starts, of which 51 kept this phase, and r²SCAN+rVV10 refined 4.", "r²SCAN+rVV10": {"a_b_c_A": [5.208, 5.143, 5.114], "volume_per_cation_site_A3": 34.24, "by_element": {"Ba": {"coordination": 7.9, "bond_A": 2.556, "bader_charge_e": 1.55}, "Hf": {"coordination": 6.5, "bond_A": 2.134, "bader_charge_e": 2.73}, "Mo": {"coordination": 4.2, "bond_A": 1.814, "bader_charge_e": 2.81}, "O": {"coordination": 3.0, "bond_A": 2.104, "bader_charge_e": -1.33}}, "rms_shift_from_the_pure_phase_A": 0.31, "share_of_Hf_and_Zr_with_eight_bonds_of_those_that_vacancies_allow": 0.5}, "r²SCAN": {"a_b_c_A": [5.231, 5.154, 5.13]}, "PBEsol": {"a_b_c_A": [5.201, 5.139, 5.113]}, "LDA": {"a_b_c_A": [5.143, 5.095, 5.066]}, "gap_eV": {"r²SCAN+rVV10": 2.4, "r²SCAN": 2.44, "PBEsol": 2.14, "LDA": 2.13, "HSE06": 3.43}, "last_filled_and_first_empty_levels'_shifts_from_the_polar_phase_eV": {"HSE06": [-0.14, 0.32]}}, "non-polar orthorhombic (Pbcn)": {"search": "PET-MAD relaxed 51 starts, of which 51 kept this phase, and r²SCAN+rVV10 refined 4.", "r²SCAN+rVV10": {"a_b_c_A": [5.658, 4.987, 5.17], "volume_per_cation_site_A3": 36.47, "by_element": {"Ba": {"coordination": 6.9, "bond_A": 2.545, "bader_charge_e": 1.56}, "Hf": {"coordination": 5.7, "bond_A": 2.086, "bader_charge_e": 2.73}, "Mo": {"coordination": 5.1, "bond_A": 1.885, "bader_charge_e": 2.87}, "O": {"coordination": 2.7, "bond_A": 2.064, "bader_charge_e": -1.33}}}, "r²SCAN": {"a_b_c_A": [5.75, 4.96, 5.225]}, "PBEsol": {"a_b_c_A": [5.668, 4.984, 5.168]}, "gap_eV": {"r²SCAN+rVV10": 2.43, "r²SCAN": 2.51, "PBEsol": 2.22, "HSE06": 3.43}, "last_filled_and_first_empty_levels'_shifts_from_the_polar_phase_eV": {"HSE06": [-0.24, 0.22]}}}, "r²SCAN+rVV10_structure_of_the_polar_phase": {"cell_A": [[10.549, 0.0, 0.0], [0.0, 10.157, 0.0], [0.0, 0.0, 10.206]], "fractional_positions": {"Ba": "0.0073 0.9990 0.0027; 0.5037 0.4975 0.4963", "Hf": "0.0169 0.0094 0.5004; 0.9864 0.2476 0.2544; 0.9860 0.2429 0.7490; 0.0099 0.5076 0.0013; 0.0152 0.5099 0.5006; 0.9813 0.7432 0.2590; 0.9813 0.7388 0.7440; 0.2369 0.0122 0.2484; 0.2350 0.0091 0.7476; 0.2620 0.2395 0.9922; 0.2659 0.2336 0.4979; 0.2309 0.5056 0.7575; 0.2727 0.7392 0.9977; 0.2619 0.7526 0.5045; 0.5177 0.0095 0.9998; 0.5141 0.0054 0.4948; 0.4943 0.2356 0.2466; 0.4830 0.2381 0.7544; 0.5150 0.5061 0.9994; 0.4888 0.7461 0.2476; 0.7375 0.0122 0.2505; 0.7382 0.0109 0.7524; 0.7672 0.2497 0.0040; 0.7713 0.2389 0.5025; 0.7362 0.5125 0.2480; 0.7337 0.5057 0.7517; 0.7653 0.7412 0.9988; 0.7643 0.7439 0.4976", "Mo": "0.2303 0.5126 0.2498; 0.4899 0.7440 0.7485", "O": "0.1441 0.1666 0.1385; 0.1208 0.1454 0.3771; 0.1316 0.1403 0.6225; 0.1351 0.1617 0.8620; 0.0689 0.4267 0.1938; 0.1910 0.4186 0.4132; 0.0708 0.4085 0.6762; 0.1819 0.4141 0.9337; 0.1486 0.6390 0.1326; 0.1086 0.6470 0.3802; 0.1413 0.6384 0.6260; 0.1105 0.6418 0.8786; 0.0837 0.8987 0.2132; 0.1882 0.9159 0.4396; 0.0710 0.9026 0.6753; 0.2047 0.8944 0.9091; 0.3846 0.1224 0.1226; 0.3717 0.0794 0.3740; 0.3841 0.1109 0.6218; 0.3698 0.0983 0.8754; 0.3088 0.3765 0.1773; 0.4144 0.3076 0.4045; 0.3217 0.3517 0.6662; 0.4271 0.3392 0.9300; 0.3899 0.6096 0.1267; 0.3361 0.6230 0.3564; 0.3869 0.6333 0.6511; 0.3680 0.6032 0.8793; 0.3308 0.8552 0.1593; 0.4375 0.8291 0.4304; 0.3311 0.8516 0.6738; 0.4463 0.8318 0.9111; 0.6348 0.1407 0.1204; 0.6167 0.1396 0.3718; 0.6349 0.1336 0.6237; 0.6096 0.1429 0.8760; 0.5661 0.4056 0.1768; 0.7014 0.3907 0.4059; 0.5776 0.3980 0.7086; 0.6842 0.4157 0.9374; 0.6332 0.6401 0.1181; 0.6326 0.6620 0.3615; 0.6345 0.6611 0.6410; 0.6076 0.6473 0.8709; 0.5721 0.9101 0.1771; 0.6822 0.9137 0.4321; 0.5607 0.8964 0.6854; 0.6832 0.9132 0.9298; 0.8691 0.1291 0.1439; 0.8709 0.1058 0.3809; 0.8892 0.1050 0.6276; 0.8491 0.1290 0.8641; 0.8345 0.3638 0.1655; 0.9454 0.3370 0.4339; 0.8223 0.3454 0.6721; 0.9406 0.3385 0.9293; 0.8895 0.6196 0.1232; 0.8678 0.6019 0.3760; 0.8824 0.6072 0.6220; 0.8622 0.5882 0.8776; 0.8242 0.8516 0.1696; 0.9287 0.8410 0.4303; 0.8157 0.8479 0.6699; 0.9123 0.8178 0.9028"}}, "notes_on_the_results": {"doubts": ["The cell that is listed as tetragonal is so only on average. It has distorted with the cell's own period, and only 50% of the Hf and Zr that could have eight bonds keep them. An undistorted tetragonal phase would lie higher.", "In LDA, the Pbcn phase relaxed to a structure nearer to the tetragonal phase. It ended 0.35 Å rms from the pure tetragonal phase, with 1 atom over 0.7 Å from its sites, and 22% of the way to the polar phase."]}, "run_times": ["one phase's search with PET-MAD, and its r²SCAN+rVV10 relaxations in our DFT code, 20 runs (96 atoms): 179 to 870 s each on 8 vCPUs (AMD EPYC, AMD EPYC 9755, Intel Xeon).", "tighter r²SCAN+rVV10 relaxations of the phases in our DFT code, 12 runs (96 atoms): 61 to 148 s each on 8 vCPUs (AMD EPYC 9755).", "r²SCAN+rVV10 single points in our DFT code, with a search for lower electronic states and Bader charges (96 atoms): 2,203 s on 8 vCPUs (AMD EPYC 9755).", "the phases, bands and saddle relaxed again in r²SCAN, in our DFT code, with steps from PET-MAD (96 atoms): 3,032 s on 8 vCPUs (AMD EPYC 9755).", "tighter r²SCAN relaxations of the phases in our DFT code (96 atoms): 396 s on 8 vCPUs (AMD EPYC 9755).", "r²SCAN single points in our DFT code, with a search for lower electronic states (96 atoms): 929 s on 8 vCPUs (Intel Xeon 6975P-C).", "the phases, bands and saddle relaxed again in PBEsol, in our DFT code, with steps from PET-MAD (96 atoms): 1,879 s on 8 vCPUs (AMD EPYC 9755).", "tighter PBEsol relaxations of the phases in our DFT code (96 atoms): 343 s on 8 vCPUs (AMD EPYC 9755).", "PBEsol single points in our DFT code, with a search for lower electronic states (96 atoms): 242 s on 8 vCPUs (AMD EPYC 9755).", "the phases, bands and saddle relaxed again in LDA, in our DFT code, with steps from PET-MAD (96 atoms): 3,988 s on 8 vCPUs (AMD EPYC 9755).", "tighter LDA relaxations of the phases in our DFT code (96 atoms): 231 s on 8 vCPUs (AMD EPYC 9755).", "LDA single points in our DFT code, with a search for lower electronic states (96 atoms): 212 s on 8 vCPUs (AMD EPYC 9755).", "HSE06 single points in our DFT code, with a search for lower electronic states, 3 runs (96 atoms): 68 to 128 s each on one H100.", "r²SCAN+rVV10 single points in our DFT code, with a search for lower electronic states (96 atoms): 261 s on 8 vCPUs (AMD EPYC 9755)."]}